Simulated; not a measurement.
{"formula": "PbBeGeO4", "space_group": "Cm", "property": "orbital make-up of the electronic states", "method": {"name": "r²SCAN, with Löwdin's projections of the states", "program": "our DFT code", "known_error": "In our tests on 61 crystals, our DFT code and VASP agreed within 0.05 eV on a centre and 1 point on a share nine times in ten, but another choice of orbitals often changes a share by 10 to 60% of itself, and typically moves a centre by 0.1 eV, or by 0.3 for an early metal's d and 0.7 for a metal's p."}, "notes": ["Our DFT code projects the states on free atoms' orbitals, made orthogonal by Löwdin's method, and our own script averages over energy, so counts and shares are approximate.", "A shell's centre is the mean energy of the middle 80% of its filled states, over all its element's atoms, and its marks are the means around their 10% and 90% points. Its count includes its share of the bonds, so a formally empty shell has one too.", "What a shell has below the lowest energy that is counted, as in the 2s bands of N, O and F, is left out, so its count can be short.", "Energies are from the valence-band top, and states are counted down to −12 eV, or −17 for Pb 6s and Ge 4s. A shell may have gaps between its marks, so its centre is a mean and needn't be a level. Weight in a distant band can pull a mark far out, and the centre too.", "The shares of the highest filled and the lowest empty state are means over any states that are degenerate with them. Those within 0.3 eV can differ, since a flatter band nearby can outweigh that state.", "The rest of the states lies in shells that aren't named, such as most elements' outer s, or in no orbital, as between the atoms.", "These states are calculated without spin–orbit coupling, which would split Pb 6p.", "The remaining notes are on the crystal's structure and ground state.", "The gap in r²SCAN is typically 20 to 30% too narrow, by our tests.", "With spin–orbit coupling a gap in r²SCAN is usually too narrow, so it needn't be nearer the real one than the gap without."], "structure": {"cell": {"a": 8.621, "b": 5.358, "c": 4.897, "beta": 123.11}, "sites": [["Pb", "2a", 0, 0, 0], ["Be", "2a", 0.255, 0, 0.7236], ["Ge", "2a", 0.502, 0, 0.4703], ["O", "2a", 0.29, 0, 0.0844], ["O", "2a", 0.4576, 0, 0.7773], ["O", "4b", 0.1272, 0.2349, 0.4943]], "relaxed_in": "r²SCAN", "starting_structure": "a calculated one, made by putting other elements into a structure from the Materials Project or the Crystallography Open Database and relaxing it with the learned potential PET-OMat"}, "values": {"filled_shells": {"Pb 6s": {"electrons_per_atom": 1.8, "centre_eV": -4.93, "lower_mark_eV": -7.4, "upper_mark_eV": -0.3}, "Pb 6p": {"electrons_per_atom": 0.9, "centre_eV": -2.5, "lower_mark_eV": -4.5, "upper_mark_eV": -0.7}, "Ge 4s": {"electrons_per_atom": 0.6, "centre_eV": -7.41, "lower_mark_eV": -8.0, "upper_mark_eV": -5.4}, "Ge 4p": {"electrons_per_atom": 1.0, "centre_eV": -4.23, "lower_mark_eV": -5.7, "upper_mark_eV": -2.1}, "O 2p": {"electrons_per_atom": 5.0, "centre_eV": -2.52, "lower_mark_eV": -5.9, "upper_mark_eV": -0.7}}, "shares_within_0.3_eV_of_the_valence_band_top_percent": {"O 2p": 70, "Pb 6s": 22, "Pb 6p": 5, "Ge 4p": 1, "the rest": 2}, "shares_within_0.3_eV_of_the_conduction_band_bottom_percent": {"Pb 6p": 62, "O 2p": 12, "Ge 4s": 3, "Ge 4p": 2, "Pb 6s": 1, "the rest": 19}, "shares_of_the_highest_filled_state_percent": {"O 2p": 69, "Pb 6s": 23, "Pb 6p": 5, "Ge 4p": 1, "the rest": 3}, "shares_of_the_lowest_empty_state_percent": {"Pb 6p": 63, "O 2p": 13, "Ge 4s": 3, "Ge 4p": 2, "Pb 6s": 1, "the rest": 18}}, "ground_state": {"method": "r²SCAN", "program": "our DFT code", "energy_above_hull_meV_per_atom": 19, "magnetic_order": "none"}, "run_times": {"this_property": ["Our DFT code, r²SCAN single point with density of states (7 atoms, 6×6×6 k-mesh, 2,366-point k-mesh for the density of states): 55 s on 16 vCPUs (Intel Xeon)."]}}